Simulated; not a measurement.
{"formula": "Ba3HfSn2O9", "space_group": "P-3m1", "property": "surface energy and band edges", "of": {"face": "(1 0 -1 0)", "termination": "half a plane of O, with BaSnO at 0.85 Å, 2 O at 1.69 Å and BaHfO at 2.54 Å beneath it as cut"}, "method": {"name": "r²SCAN on a slab, with HSE06 for the band edges that are marked so", "program": "dft", "known_error": "In our tests on ten faces, ionisation energies were on average 0.4 eV off in HSE06 and 0.8 in r²SCAN, and up to 1.1 and 1.7 too low (MgO), and seven faces' affinities 0.3 and 0.4 eV off on average, and up to 0.9 and 1.2; the surface energy is untested."}, "notes": ["The cut leaves half of one plane on each side, and a face that ends in a whole plane can have very different values.", "The cut breaks 23.8 Ba–O (2.91 to 2.95 Å) and 9.5 Sn–O (2.06 to 2.07 Å) bonds per nm², for the two new faces together.", "The slab is bare and stoichiometric. A learned potential (PET-OMat) chose its cut and starting positions, from which r²SCAN relaxed it, with its middle held. A reconstruction may have been missed.", "The values leave out spin–orbit coupling.", "The remaining notes are on the crystal's structure and ground state.", "The gap in r²SCAN is typically 20 to 30% too narrow, by our tests."], "caution": "Some of these results are doubtful; see the notes after them.", "values": {"surface_energy_J_per_m2": 1.4, "ionisation_energy_eV": 6.4, "electron_affinity_eV": 3.03, "ionisation_energy_hse06_eV": 7.17, "electron_affinity_hse06_eV": 2.84, "gap_at_face_eV": 3.37, "tensile_surface_stress_averaged_over_directions_N_per_m": 0.1, "outer_atoms_move_out_from_slab_middle_A": {"O": 0.45}}, "structure": {"cell": {"a": 5.862, "c": 7.181}, "sites": [["Ba", "1a", 0, 0, 0], ["Ba", "2d", "1/3", "2/3", 0.3303], ["Hf", "1b", 0, 0, 0.5], ["Sn", "2d", "1/3", "2/3", 0.833], ["O", "3e", 0.5, 0, 0], ["O", "6i", 0.1671, 0.8329, 0.6673]], "relaxed_in": "r²SCAN", "starting_structure": "a calculated one from the Alexandria database", "slab": {"atoms": 60, "thickness_A": 20.3, "surface_cell": {"a": 5.86, "b": 7.18, "gamma": 90.0}}}, "ground_state": {"method": "r²SCAN", "program": "dft", "energy_above_hull_meV_per_atom": 0, "magnetic_order": "none"}, "notes_on_the_results": {"notes": ["Relaxing moves O atoms by up to 1.5 Å, so the values are of a face that has rearranged, and may no longer end as it was cut."]}, "run_times": {"this_property": ["The learned potential PET-OMat, first guess at the structure, which DFT may not use (15 atoms): 9 s on 4 vCPUs (AMD EPYC).", "The learned potential PET-OMat, screening and relaxations of candidate slabs, 3 runs (at most 128 atoms): from 1.8 min (1 face) to 7.4 min (13 faces) on 16 vCPUs (AMD EPYC), summing to 12 min.", "r²SCAN single point, 8 runs (cell with vacuum): from 17 s (45 atoms, 9 k-points) to 66 s (90 atoms, 8 k-points) on 16 vCPUs (AMD EPYC), summing to 5.0 min.", "r²SCAN single point, 5 runs: from 12 s (15 atoms, 60 k-points) to 40 s (60 atoms, 3 k-points, cell with vacuum) on 4 vCPUs (AMD EPYC), summing to 2.0 min.", "r²SCAN relaxation in a fixed cell, 6 runs (cell with vacuum): from 26 s (45 atoms, 9 k-points, 7 steps) to 71 s (90 atoms, 6 k-points, 7 steps) on 16 vCPUs (AMD EPYC), summing to 4.3 min.", "r²SCAN single point with band energies, 3 runs (cell with vacuum): from 83 s (60 atoms, 12 k-points, bands at 22 k-points) to 2.7 min (90 atoms, 8 k-points, bands at 18 k-points) on 16 vCPUs (AMD EPYC), summing to 5.7 min.", "r²SCAN single point with band energies (15 atoms, 36 k-points, bands at 1 k-point): 5 s on 4 vCPUs (AMD EPYC).", "HSE06 single point with band energies (15 atoms, 36 k-points, bands at 1 k-point): 14 s on 16 vCPUs (AMD EPYC).", "HSE06 single point, 3 runs (cell with vacuum): from 77 s (45 atoms, 6 k-points) to 1.9 min (45 atoms, 9 k-points) on 16 vCPUs (AMD EPYC), summing to 4.7 min.", "Together these used 8.6 vCPU-hours.", "These runs were for 3 cuts of its faces together."]}}